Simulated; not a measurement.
{"formula": "Cs4LiNp3O12", "space_group": "I4/mmm", "property": "Mössbauer parameters", "of": {"nucleus": "237Np"}, "method": {"name": "r²SCAN", "program": "dft", "known_error": "In our tests its isomer shifts missed 6 measured ones by 6 mm/s on average, of a range of 92."}, "notes": ["The parameters are for atoms at rest. They are calculated with harder PAW data than usual. Velocities are for the γ ray of 59.54 keV. They are calculated without the U, on the structure and in the magnetic order that r²SCAN+U gave. The coupling is eQVzz, for the ground level's tabulated quadrupole moment Q of +3886 mb (Stone, IAEA, INDC(NDS)-0833, 2021). A site's number counts its element's sites in the structure's order.", "The isomer shift is against NpAl₂, from the density at the nucleus by a straight line that is fitted to the measured shifts of 6 sites. So few sites, of which only one is in a metal, make the known error itself unsure. The one of Np(VI) was missed by 16 mm/s when it was left out of the fit. We haven't compared this nucleus's calculated couplings with measured ones.", "Spin–orbit coupling is left out, which can move the gradients at and beside Np. In our tests it moved some heavy elements' by next to nothing, and Bi's in Bi₂Se₃ by over half.", "The gradients are those of the magnetic state, whose order, uneven filling of the orbitals or slight distortion can give a site a gradient or an asymmetry that the structure's symmetry forbids.", "The remaining notes are on the crystal's structure and ground state.", "The ground state's moments on neptunium are the spins alone, without the orbital moments that spin–orbit coupling brings. The real moments on neptunium, and their order, may be quite different, or they may vanish.", "With spin–orbit coupling a gap in r²SCAN+U is usually too narrow, so it needn't be nearer the real one than the gap without.", "r²SCAN+U can choose the wrong magnetic order, or give one to a crystal that really has none.", "With a U, an order of the f orbitals can distort a crystal far more than it really does."], "caution": "The crystal's structure or ground state is in some doubt; see the notes after the results.", "structure": {"cell": {"a": 8.831, "c": 8.781}, "sites": [["Cs", "8f", 0.25, 0.25, 0.25], ["Li", "2a", 0, 0, 0], ["Np", "2b", 0, 0, 0.5], ["Np", "4c", 0, 0.5, 0], ["O", "4d", 0, 0.5, 0.25], ["O", "4e", 0, 0, 0.287], ["O", "8i", 0.2895, 0, 0], ["O", "8j", 0.2591, 0.5, 0]], "relaxed_in": "r²SCAN+U (U = 1 eV on Np)", "starting_structure": "a calculated one from the Alexandria database"}, "values": {"sites": {"Np1": {"isomer_shift_mm_per_s": -78, "quadrupole_coupling_mm_per_s": null}, "Np2": {"isomer_shift_mm_per_s": -54, "quadrupole_coupling_mm_per_s": null}}, "mean_isomer_shift_mm_per_s": -62}, "ground_state": {"method": "r²SCAN+U", "program": "dft", "energy_above_hull_meV_per_atom": 53, "magnetic_order": "antiferromagnetic"}, "notes_on_the_results": {"notes": ["At Np1 the calculation gives a quadrupole coupling eQVzz of +159.58 mm/s, from Vzz = +81.6 along c (towards a neighbouring O) and η = 0, with Vzz in 10²¹ V/m².", "At Np2 the calculation gives a quadrupole coupling eQVzz of +124.64 mm/s, from Vzz = +63.7 at right angles to c (towards a neighbouring O) and η = 0.26, with Vzz in 10²¹ V/m².", "No quadrupole coupling is given as a value, since the f shell may be partly filled, and this calculation can't be relied on for which of its orbitals are filled.", "No hyperfine field is given, since at Np it usually comes mostly from the 5f electrons' orbital moment, which needs spin–orbit coupling.", "The remaining notes are on the crystal's structure and ground state.", "The crystal's relaxation began in space group Im-3m with 20 atoms in the primitive cell, and didn't keep that symmetry.", "The electrons with a U may settle in several states, and this is the lowest that a search found in this cell."]}, "run_times": {"this_property": ["r²SCAN single point (20 atoms, 3×3×3 k-mesh, spin-polarised): 71 s on 4 vCPUs (Intel Xeon).", "r²SCAN single point (20 atoms, 5×5×5 k-mesh, spin-polarised): 40 s on 16 vCPUs (Intel Xeon).", "r²SCAN single point with electric field gradients (20 atoms, 5×5×5 k-mesh, spin-polarised, 800 eV cutoff): 57 s on 16 vCPUs (AMD EPYC).", "Together these used 31 vCPU-minutes."]}}